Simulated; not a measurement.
{"subject": "Diffusion of one Ru adatom at a B step (with a triangular microfacet) of Ni(111)", "series": ["Adatoms at a B step (with a triangular microfacet) of Ni(111), in which the adatom changes", "Ru adatoms at a B step (with a triangular microfacet) of metals' close-packed faces, in which the substrate's metal changes"], "substrate": "The cell has Ni₉₆ and one adatom, in 10.05 × 11.79 Å at 90°, and is 24.6 Å high. It was cut from the fcc crystal (a = 3.554 Å in RPBE), with close-packed rows along x, and its lowest 48 atoms are held. The slab is the vicinal (3 3 2) face, whose straight steps have no kinks and lie only five or six rows apart. In RPBE the slab's moments of over 0.3 μB are all parallel. The clean slab was relaxed in each semilocal method, also from one random shake, which found nothing lower by over 0.02 eV. No other reconstruction was tried, whatever the real face does.", "method": {"RPBE": "Plane-wave PAW in the DFT code, with a cutoff of 420 eV (the middle of a smooth one), 3 × 3 k-points centred on Γ, Gaussian smearing of 0.15 eV extrapolated to zero, and a dipole correction. Spin is collinear, with a free moment. Each site and saddle is converged to 0.03 eV/Å on DFT's own forces, and each saddle's DFT curvature along its path is negative or nearly zero, unless a doubt says otherwise. Forces had an SCF tolerance of 1e-6 eV an atom, which is looser than the default. Each energy had the default, and the program's search for lower electronic states. In a magnetic slab that search keeps the order of the slab's moments.", "r²SCAN+rVV10": "Converged in the same way at its own lattice constant (-2.5%), with a cutoff of 510 eV. Its points began at RPBE's, and it had no search of its own for other sites or paths.", "search": "The learned potential PET-OMat-S v1.0.0, corrected to this case's 29 RPBE points, proposed the structures. From 17 unlike places it found 5 sites and traced 5 paths between sites, and 2 exchanges with one surface atom, of which DFT followed the lowest if it came within about 0.6 eV of the hops. Every energy here is DFT's, but which sites a saddle joins, and the stability of each point in other directions, rest on that corrected potential.", "left_out": "The energies have no zero-point or thermal part, and no spin–orbit coupling. The cell is neutral, and the surface has no defects but those named."}, "known_errors": ["Against 5 measured barriers along steps, r²SCAN+rVV10's median error is 35% (0.27 eV), and against 10 measured Ehrlich–Schwoebel barriers it is 0.15 eV (120% of their mean size), with 0.68 eV the worst. PBEsol's are 39% and 136%, and RPBE's 30% and 98%. Always guessing the median measured value would err by 18% and 0.05 eV (44%), so both miss our marks. It was noticed afterwards that one measured descent probably counts from a trap at the step's brink. Counted so, r²SCAN+rVV10's median error falls to 0.10 eV (85%), which still misses. Real steps have kinks, at which descent can be easier. On flat faces, mostly of metals, r²SCAN+rVV10's barriers have a median error of 26% against 87 measurements, which misses our mark of 20%.", "Against 26 measured adsorption energies of metal atoms, nearly all on metals, r²SCAN+rVV10's median error is 26% (0.53 eV; always guessing the measured median gives 15%), and it binds too strongly in 21. That misses our mark of 10%.", "A harder search from other starts, begun on another potential, was made for 7 random cases of this sort (1 slower one had not ended, and may do worse). It changed none of 27 barriers by over 0.03 eV, and 1 more had a value in only one of the searches. Rearranged structures are only met by chance, and it met one over 0.1 eV below the usual search's lowest in none of those cases.", "In 4 random cases at steps, one more layer with a finer k-mesh and more vacuum changed barriers by a mean of 0.02 eV (4% of their mean size) and at most 0.05 eV, and adsorption energies by a mean of 0.01 eV (1% or less of their mean size) and at most 0.01 eV. It changed one case's Ehrlich–Schwoebel barriers by more, from +0.09 to -0.06 eV by a hop, and from -0.07 to -0.16 by exchange. Wider terraces weren't tried. "], "meanings": "An adsorption energy is from the clean slab and the free atom, and is negative where the atom binds. The terrace's hop runs along the step, between the first and second rows behind the edge's own. A barrier for descending counts from the lowest site at the brink, or from the terrace's if the brink has none. An Ehrlich–Schwoebel barrier is the descent's saddle less that of the terrace's hop. In an exchange the adatom takes the place of an atom of the edge, and pushes it out to the step's foot. Exchange on the terrace and along the foot isn't covered, though on some (100) faces it is the terrace's easier move.", "doubts": ["Some of these results are doubtful; see the notes after them."], "energies_eV": {"barrier for hopping on the terrace": {"RPBE": 0.082, "r²SCAN+rVV10": 0.109}, "barrier for hopping along the step's foot": {"RPBE": 0.44, "r²SCAN+rVV10": 0.486}, "barrier for descending by a hop": {"RPBE": 0.631, "r²SCAN+rVV10": 0.735}, "Ehrlich–Schwoebel barrier, by a hop": {"RPBE": 0.704}, "barrier for descending by exchange": {"RPBE": 0.002, "r²SCAN+rVV10": 0.012}, "Ehrlich–Schwoebel barrier, by exchange": {"RPBE": 0.075}, "energy at the step's foot, from the terrace": {"RPBE": -0.903, "r²SCAN+rVV10": -1.055}, "adsorption energy at the step's foot": {"RPBE": -4.794, "r²SCAN+rVV10": -5.538}, "adsorption energy in the rearranged structure": {"RPBE": -4.946}}, "rates_per_second": {"about": "At 25, 100, 250 and 400 °C, for crossing one copy of that saddle from the site that its barrier counts from, by transition-state theory with no tunnelling or recrossing. Every method takes RPBE's prefactors, which treat the adatom alone, on a held slab, as a quantum harmonic oscillator. The prefactors haven't been checked against measurements, and an error of 0.1 eV in a barrier changes a rate 49-fold at 25 °C and 5.6-fold at 400 °C.", "hopping on the terrace": {"prefactor": "2.1e12, 2.1e12, 2.1e12, 2.1e12 (from vibrations of 2.6, 2.8 and 5.6 THz at the site, and 3.5 and 5.6 THz across the saddle)", "RPBE": "8.5e10, 1.6e11, 3.3e11, 5.0e11", "r²SCAN+rVV10": "3.0e10, 7.0e10, 1.8e11, 3.1e11"}, "hopping along the step's foot": {"prefactor": "1.9e12, 1.9e12, 1.9e12, 1.9e12 (from vibrations of 2.4, 3.7 and 5.0 THz at the site, and 4.7 and 5.0 THz across the saddle)", "RPBE": "6.9e4, 2.2e6, 1.1e8, 9.6e8", "r²SCAN+rVV10": "1.1e4, 5.2e5, 3.9e7, 4.3e8"}, "descending by a hop": {"prefactor": "1.7e12, 1.7e12, 1.7e12, 1.7e12 (from vibrations of 2.3, 2.7 and 5.6 THz at the site, and 3.8 and 5.4 THz across the saddle)", "RPBE": "3.6e1, 5.0e3, 1.4e6, 3.1e7", "r²SCAN+rVV10": "6.3e-1, 2.0e2, 1.4e5, 5.2e6"}, "descending by exchange": {"prefactor": "2.1e12, 2.1e12, 2.1e12, 2.1e12 (assumed to be that for hopping on the terrace, so these rates may be tenfold off or more)", "RPBE": "1.9e12, 1.9e12, 2.0e12, 2.0e12", "r²SCAN+rVV10": "1.3e12, 1.4e12, 1.6e12, 1.7e12"}}, "sites_and_saddles_in_RPBE": {"terrace site": {"nearest_neighbours_A": "1 Ni at 2.34, 1 Ni at 2.35, 1 Ni at 2.36", "distance_beyond_the_edge's_row_A": -3.6, "height_over_the_edge's_row_A": 1.88, "most_displaced_atom_of_the_slab": "Ni, by 0.09 Å", "adatom's_Bader_charge_e": 0.05, "adatom's_Hirshfeld_moment_muB_along_the_top_layer's": 2.46, "change_in_the_work_function_eV": -0.38, "atoms_around_the_adatom_A": "Ru 0.00 0.00 0.00; Ni -1.33 -0.38 -1.89; Ni 1.33 -0.38 -1.89; Ni 0.00 1.84 -1.48; Ni 0.00 -2.48 -2.24; Ni -2.52 1.77 -1.51; Ni 2.52 1.77 -1.51; Ni 0.00 0.73 -3.78"}, "saddle on the terrace": {"energy_over_the_terrace_site_eV": 0.082, "nearest_neighbours_A": "2 Ni at 2.30, 1 Ni at 2.60", "distance_beyond_the_edge's_row_A": -3.13, "height_over_the_edge's_row_A": 1.87, "most_displaced_atom_of_the_slab": "Ni, by 0.15 Å", "adatom's_Bader_charge_e": 0.04, "adatom's_Hirshfeld_moment_muB_along_the_top_layer's": 2.45, "change_in_the_work_function_eV": -0.37, "adatom's_rough_share_of_the_motion_along_the_path": 0.94, "atoms_around_the_adatom_A": "Ru 0.00 0.00 0.00; Ni -0.61 -0.90 -2.03; Ni 0.80 1.44 -1.61; Ni -1.74 1.26 -1.47; Ni 1.92 -0.79 -1.85; Ni -0.53 3.45 -1.28; Ni -3.08 -0.82 -1.96; Ni 0.71 -2.96 -2.34; Ni 3.26 1.33 -1.59; Ni 0.72 0.27 -3.85"}, "site at the brink": {"energy_over_the_terrace_site_eV": 0.155, "nearest_neighbours_A": "1 Ni at 2.33, 2 Ni at 2.37", "distance_beyond_the_edge's_row_A": -0.71, "height_over_the_edge's_row_A": 1.88, "most_displaced_atom_of_the_slab": "Ni, by 0.09 Å", "adatom's_Bader_charge_e": 0.01, "adatom's_Hirshfeld_moment_muB_along_the_top_layer's": 2.4, "change_in_the_work_function_eV": -0.34, "atoms_around_the_adatom_A": "Ru 0.00 0.00 0.00; Ni 0.00 -1.13 -2.04; Ni -1.29 1.08 -1.66; Ni 1.30 1.08 -1.66; Ni -2.50 -1.06 -2.00; Ni 2.50 -1.06 -2.00; Ni -1.25 0.05 -3.91; Ni 1.26 0.05 -3.91; Ni 0.00 2.21 -3.47; Ni -1.26 -3.20 -2.41; Ni 1.26 -3.20 -2.41"}, "saddle of the descent by a hop": {"energy_over_the_terrace_site_eV": 0.786, "nearest_neighbours_A": "2 Ni at 2.27", "distance_beyond_the_edge's_row_A": 0.95, "height_over_the_edge's_row_A": 1.58, "most_displaced_atom_of_the_slab": "Ni, by 0.12 Å", "adatom's_Bader_charge_e": 0.07, "adatom's_Hirshfeld_moment_muB_along_the_top_layer's": 2.67, "change_in_the_work_function_eV": -0.35, "adatom's_rough_share_of_the_motion_along_the_path": 0.95, "atoms_around_the_adatom_A": "Ru 0.00 0.00 0.00; Ni 1.37 -0.64 -1.69; Ni -1.37 -0.64 -1.69; Ni 0.00 -2.71 -2.00; Ni 0.00 0.53 -3.43; Ni 3.79 -0.65 -1.72; Ni -3.79 -0.65 -1.72; Ni 2.53 -2.77 -2.03; Ni -2.53 -2.77 -2.03"}, "saddle of the descent by exchange": {"energy_over_the_terrace_site_eV": 0.157, "nearest_neighbours_A": "2 Ni at 2.33, 1 Ni at 2.42", "distance_beyond_the_edge's_row_A": -0.75, "height_over_the_edge's_row_A": 1.87, "most_displaced_atom_of_the_slab": "Ni, by 0.13 Å", "adatom's_Bader_charge_e": 0.01, "adatom's_Hirshfeld_moment_muB_along_the_top_layer's": 2.4, "change_in_the_work_function_eV": -0.33, "adatom's_rough_share_of_the_motion_along_the_path": 0.73, "atoms_around_the_adatom_A": "Ru 0.00 0.00 0.00; Ni 0.20 -1.10 -2.04; Ni -1.14 1.17 -1.67; Ni 1.44 1.07 -1.62; Ni -2.30 -1.01 -1.96; Ni 2.69 -1.03 -1.99; Ni -1.08 0.08 -3.89; Ni -1.08 -3.17 -2.39; Ni 0.18 2.25 -3.46; Ni -3.60 1.09 -1.70; Ni 1.43 0.08 -3.89"}, "site at the step's foot": {"energy_over_the_terrace_site_eV": -0.903, "nearest_neighbours_A": "1 Ni at 2.45, 2 Ni at 2.46, 1 Ni at 2.48, 1 Ni at 2.49", "distance_beyond_the_edge's_row_A": 2.2, "height_over_the_edge's_row_A": 0.03, "most_displaced_atom_of_the_slab": "Ni, by 0.08 Å", "adatom's_Bader_charge_e": 0.0, "adatom's_Hirshfeld_moment_muB_along_the_top_layer's": 2.13, "change_in_the_work_function_eV": -0.11, "atoms_around_the_adatom_A": "Ru 0.00 0.00 0.00; Ni 0.00 -1.00 -2.23; Ni -1.27 1.15 -1.77; Ni 1.27 1.15 -1.77; Ni -1.26 -2.11 -0.37; Ni 1.26 -2.11 -0.37; Ni -2.52 -0.97 -2.15; Ni 2.53 -0.97 -2.15; Ni 0.00 3.28 -1.43"}, "saddle along the step's foot": {"energy_over_the_terrace_site_eV": -0.464, "nearest_neighbours_A": "2 Ni at 2.31, 2 Ni at 2.58", "distance_beyond_the_edge's_row_A": 2.13, "height_over_the_edge's_row_A": -0.01, "most_displaced_atom_of_the_slab": "Ni, by 0.20 Å", "adatom's_Bader_charge_e": 0.03, "adatom's_Hirshfeld_moment_muB_along_the_top_layer's": 2.21, "change_in_the_work_function_eV": -0.13, "adatom's_rough_share_of_the_motion_along_the_path": 0.88, "atoms_around_the_adatom_A": "Ru 0.00 0.00 0.00; Ni 0.00 1.33 -1.89; Ni 0.00 -2.29 -0.31; Ni 1.25 -0.91 -2.07; Ni -1.25 -0.91 -2.07; Ni -2.49 -2.08 -0.31; Ni 2.49 -2.08 -0.31; Ni -2.50 1.21 -1.72; Ni 2.50 1.21 -1.72; Ni 1.27 3.36 -1.41; Ni -1.27 3.36 -1.41; Ni 0.00 -3.12 -2.56; Ni 0.00 0.12 -4.06"}, "rearranged structure": {"energy_over_the_terrace_site_eV": -1.056, "nearest_neighbours_A": "1 Ni at 2.48, 1 Ni at 2.49, 1 Ni at 2.51, 2 Ni at 2.53, 1 Ni at 2.54, 1 Ni at 2.55, 1 Ni at 2.57", "distance_beyond_the_edge's_row_A": 0.11, "height_over_the_edge's_row_A": 0.09, "most_displaced_atom_of_the_slab": "Ni, by 2.57 Å, with its neighbours 1 Ni at 2.38, 1 Ni at 2.43, 1 Ni at 2.46, 1 Ru at 2.48, 1 Ni at 2.49 Å", "adatom's_Bader_charge_e": -0.08, "adatom's_Hirshfeld_moment_muB_along_the_top_layer's": 1.55, "change_in_the_work_function_eV": -0.04, "atoms_around_the_adatom_A": "Ru 0.00 0.00 0.00; Ni -1.34 2.07 0.26; Ni 1.26 1.09 -1.85; Ni 0.00 -1.09 -2.26; Ni -1.27 1.08 -1.90; Ni 2.53 -0.10 -0.09; Ni -1.26 -2.17 -0.39; Ni -2.55 -0.07 -0.07; Ni 1.26 -2.20 -0.39; Ni 0.00 3.21 -1.46; Ni 2.51 -1.08 -2.27; Ni -2.53 -1.09 -2.28"}}, "clean_surface": {"work_function_eV": {"RPBE": 4.65, "r²SCAN+rVV10": 4.72}, "largest_Hirshfeld_moment_of_an_atom_muB": {"RPBE": 0.78, "r²SCAN+rVV10": 0.9}}, "free_atom": {"moment_muB": {"RPBE": 4.0, "r²SCAN+rVV10": 4.0}}, "notes_on_the_results": {"doubts": ["The search met a structure in which the atom has gone beneath the surface, or displaced or reacted with its atoms, and which is 0.15 eV lower in RPBE. So any barriers are those of a metastable adatom. In RPBE that structure is the exchange's end."]}, "run_times": ["r²SCAN+rVV10 relaxation of a bulk metal in the DFT code (1 atoms): 9 s on 8 vCPUs (AMD EPYC).", "r²SCAN+rVV10 relaxation of a clean slab (96 atoms): 1,199 s on 16 vCPUs (AMD EPYC).", "RPBE relaxation of a bulk metal in the DFT code (1 atoms): 8 s on 8 vCPUs (AMD EPYC).", "RPBE relaxation of a clean slab, 2 runs (96 atoms): 97 to 498 s each on 16 vCPUs (AMD EPYC).", "search for sites and paths on the learned potential PET-OMat-S v1.0.0 (97 atoms): 205 s on 8 vCPUs (AMD EPYC).", "RPBE single points that steer the search in the DFT code, 5 runs (97 atoms): 167 to 377 s each on 16 vCPUs (AMD EPYC, AMD EPYC 9755, Intel Xeon).", "search for sites and paths on the learned potential PET-OMat-S v1.0.0, corrected to the DFT points so far, 4 runs (97 atoms): 229 to 412 s each on 8 vCPUs (AMD EPYC).", "RPBE points that settle a minimum, and its search for lower states, in the DFT code, 4 runs (97 atoms): 343 to 1,623 s each on 16 vCPUs (AMD EPYC, Intel Xeon).", "RPBE points that settle a saddle, and its search for lower states, in the DFT code, 4 runs (97 atoms): 642 to 1,540 s each on 16 vCPUs (AMD EPYC, Intel Xeon, Intel Xeon 6975P-C).", "RPBE single point of a clean slab, with the search for lower states, in the DFT code (96 atoms): 333 s on 16 vCPUs (AMD EPYC).", "RPBE states of a free atom in the DFT code (1 atoms): 16 s on 8 vCPUs (AMD EPYC).", "RPBE single points for the adatom's vibrations in the DFT code, 6 runs (97 atoms): 503 to 1,091 s each on 16 vCPUs (AMD EPYC 9755, Intel Xeon, Intel Xeon 6975P-C).", "r²SCAN+rVV10 single point of a clean slab, with the search for lower states, in the DFT code (96 atoms): 935 s on 16 vCPUs (AMD EPYC).", "r²SCAN+rVV10 states of a free atom in the DFT code (1 atoms): 43 s on 8 vCPUs (AMD EPYC).", "r²SCAN+rVV10 points that settle a minimum, and its search for lower states, in the DFT code, 3 runs (97 atoms): 716 to 2,113 s each on 32 vCPUs (AMD EPYC, Intel Xeon).", "r²SCAN+rVV10 points that settle a saddle, and its search for lower states, in the DFT code, 4 runs (97 atoms): 762 to 1,802 s each on 32 vCPUs (AMD EPYC, AMD EPYC 9755, Intel Xeon)."]}